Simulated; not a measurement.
{"formula": "TeS7Br2", "space_group": "Pnma", "property": "spin–orbit splittings at the band edges", "method": {"name": "r²SCAN with spin–orbit coupling", "program": "dft", "known_error": "In our tests on 11 semiconductors with no atom heavier than tellurium, r²SCAN's split-off energies were typically 5% under the measured ones (in Carrier and Wei, arXiv:cond-mat/0403409), while its gaps are usually too narrow, and its spin splittings have had only one test against measurement (Sakano et al., arXiv:1205.3005)."}, "notes": ["The bands, and so the gap, were made self-consistent with spin–orbit coupling, with no atom moved.", "The crystal has an inversion, which with time reversal keeps every level twofold, so no band's spins are split.", "Coordinates of k are in the reciprocal axes of the conventional cell.", "The remaining notes are on the crystal's structure and ground state.", "In a crystal of molecules, the gap in r²SCAN+rVV10 was typically 35 to 45% narrower than by G₀W₀ in our tests."], "caution": "The crystal's structure or ground state is in some doubt; see the notes after the results.", "structure": {"cell": {"a": 9.39, "b": 8.853, "c": 13.443}, "sites": [["Te", "4c", 0.1888, 0.25, 0.0947], ["S", "4c", 0.2399, 0.25, 0.7287], ["S", "8d", 0.1491, 0.5652, 0.2792], ["S", "8d", 0.1725, 0.535, 0.5234], ["S", "8d", 0.2391, 0.5354, 0.8955], ["Br", "4c", 0.0011, 0.25, 0.9546], ["Br", "4c", 0.4254, 0.25, 0.2107]], "relaxed_in": "r²SCAN+rVV10", "starting_structure": "a calculated one from the Materials Project"}, "values": {"r²SCAN_gap_without_the_coupling_eV": 2.31, "r²SCAN_gap_with_the_coupling_eV": 2.25, "valence_top_at": "near k = (0.46, 0.04, 0)", "conduction_bottom_at": "near k = (0, 0, 0.25)", "valence_spin_splitting_meV": 0, "valence_spin_splitting_coefficient_α_eV_Å": 0, "conduction_spin_splitting_meV": 0, "conduction_spin_splitting_coefficient_α_eV_Å": 0}, "ground_state": {"method": "r²SCAN+rVV10", "program": "dft", "energy_above_hull_meV_per_atom": 0, "magnetic_order": "none"}, "notes_on_the_results": {"notes": ["Without the coupling, neither edge is a threefold level that lies clear of the other bands, so no split-off energy is given.", "The remaining notes are on the crystal's structure and ground state.", "Learned potentials relaxed some other structures of this formula and put them higher, and DFT didn't calculate them, so one may still be lower."]}, "run_times": {"this_property": ["r²SCAN single point (40 atoms, 8 k-points): 45 s on 4 vCPUs (Intel Xeon).", "r²SCAN single point (40 atoms, 36 k-points): 25 s on 16 vCPUs (Intel Xeon).", "r²SCAN single point with band energies, 3 runs (40 atoms, 8 k-points): from 16 s (bands at 12 k-points) to 56 s (bands at 75 k-points) on 16 vCPUs (Intel Xeon), summing to 1.8 min.", "r²SCAN+SOC single point with band energies (40 atoms, 8 k-points, with a search for the band edges over many further k-points): 44 s on 16 vCPUs (Intel Xeon).", "Together these used 50 vCPU-minutes."]}}